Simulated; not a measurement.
{"formula": "CaScAlSiO6", "space_group": "P2_1/c", "property": "effective masses", "method": {"name": "r²SCAN without spin–orbit coupling or phonons, as the bare bands' conductivity masses, averaged over each edge's carriers at 300 K", "program": "The DFT code and BoltzTraP2 26.3.1"}, "notes": ["A carrier's mass is the harmonic mean over directions.", "The distance to the next band is the least at one k-point, among the states within 0.1 eV of the edge.", "Coordinates of k are in the reciprocal axes of the conventional cell.", "The remaining notes are on the crystal's structure and ground state.", "The gap in r²SCAN is typically 20 to 30% too narrow, by our tests."], "caution": "Some of these results are doubtful; see the notes after them.", "values": {"electron_mass_mₑ": 4.4, "electron_masses_by_direction_mₑ": {"along a": 2.4, "along b": 7.3, "normal to the ab plane": 8.3}, "electron_density_of_states_mass_mₑ": 8.7, "effective_density_of_conduction_states_at_300_K_per_cm3": 6.4e+20, "conduction_bottom_at": "near k = (0.45, 0, −0.45)", "distance_to_the_next_conduction_band_eV": 0.0, "hole_mass_mₑ": 6.1, "hole_masses_by_direction_mₑ": {"at 20° from the normal to the bc plane": 3.2, "along b": 8.7, "at 20° from c": 16}, "hole_density_of_states_mass_mₑ": 6.3, "effective_density_of_valence_states_at_300_K_per_cm3": 4e+20, "valence_top_at": "Γ", "distance_to_the_next_valence_band_eV": 0.0}, "structure": {"cell": {"a": 5.457, "b": 8.997, "c": 9.921, "beta": 106.01}, "sites": [["Ca", "4e", 0.2492, 0.1887, 0.4976], ["Sc", "4e", 0.2593, 0.5965, 0.5013], ["Al", "4e", 0.4447, 0.5895, 0.2109], ["Si", "4e", 0.0592, 0.5939, 0.7925], ["O", "4e", 0.0177, 0.0916, 0.8792], ["O", "4e", 0.0342, 0.7457, 0.3604], ["O", "4e", 0.1334, 0.5141, 0.1487], ["O", "4e", 0.3483, 0.5271, 0.8552], ["O", "4e", 0.4645, 0.0909, 0.1066], ["O", "4e", 0.4666, 0.7447, 0.6287]], "relaxed_in": "r²SCAN", "starting_structure": "a calculated one from the Materials Project"}, "ground_state": {"method": "r²SCAN", "program": "dft", "energy_above_hull_meV_per_atom": 11, "magnetic_order": "none"}, "notes_on_the_results": {"on_the_method": {"known_error": "We have no test on bands as narrow as its electrons' and holes', whose masses depend strongly on the functional, and whose real carriers often hop as small polarons."}}, "run_times": {"this_property": ["r²SCAN single point with band energies, 5 runs (40 atoms, 24 k-points): from 21 s (bands at 44 k-points) to 60 s (bands at 320 k-points) on 16 vCPUs (AMD EPYC), summing to 3.8 min.", "r²SCAN single point with band energies (40 atoms, 24 k-points, bands at 1 k-point): 24 s on 4 vCPUs (AMD EPYC).", "BoltzTraP2, band interpolation and Boltzmann transport (40 atoms, 14 bands, 451 irreducible k-points): 6 s on 4 vCPUs (AMD EPYC).", "Together these used 63 vCPU-minutes."]}}